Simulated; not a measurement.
{"formula": "Sr3Pd4Zn4", "space_group": "Immm", "property": "plasma frequency and Fermi velocity", "method": {"name": "r²SCAN", "program": "The DFT code and BoltzTraP2 26.3.1", "known_error": "In our tests on 28 metals, its plasma frequencies missed the measured ones by 13% in the median and were mostly too high, most of all in the magnets Fe and FeSn, at 1.7 and 2.6 times the measured."}, "notes": ["BoltzTraP2 interpolated the bands from 2568 irreducible k-points. The sums over the Fermi surface are at 300 K, without spin–orbit coupling. The plasma frequency is Drude's, unscreened. All electrons are taken to have one mean free path λ, which isn't calculated. Correlations that make electrons heavier are left out."], "values": {"plasma_frequency_eV": 4.18, "rms_fermi_velocity_1e5_m_per_s": 6.32, "resistivity_times_mean_free_path_1e-16_ohm_m2": 18.7, "lowest_plasma_frequency_eV": 3.57, "highest_plasma_frequency_eV": 4.67, "resistivity_times_mean_free_path_along_best_axis_1e-16_ohm_m2": 14.5, "resistivity_times_mean_free_path_along_worst_axis_1e-16_ohm_m2": 25.4}, "structure": {"cell": {"a": 4.33, "b": 4.346, "c": 25.871}, "sites": [["Sr", "2a", 0, 0, 0], ["Sr", "4j", 0.5, 0, 0.3518], ["Pd", "4i", 0, 0, 0.4479], ["Pd", "4j", 0.5, 0, 0.198], ["Zn", "4i", 0, 0, 0.25], ["Zn", "4j", 0.5, 0, 0.1002]], "relaxed_in": "r²SCAN", "starting_structure": "a calculated one from the Alexandria database"}, "ground_state": {"method": "r²SCAN", "program": "dft", "energy_above_hull_meV_per_atom": 25, "magnetic_order": "none"}, "notes_on_the_results": {"notes": ["The plasma frequency is 4.67 eV along b, 4.22 along c and 3.57 along a, with a root mean square of 4.18. On their own k-mesh, these sums have 0.37 states per eV and atom at the Fermi level.", "The resistivity times λ is 14.5 × 10⁻¹⁶ Ω m² along b, 19.4 along c and 25.4 along a, with a harmonic mean of 18.7."]}, "run_times": {"this_property": ["r²SCAN single point with band energies, 10 runs (11 atoms, 200 k-points): from 11 s (bands at 75 k-points) to 65 s (bands at 320 k-points) on 16 vCPUs (AMD EPYC), summing to 5.7 min.", "BoltzTraP2, band interpolation and Boltzmann transport, 5 runs (11 atoms): from 7 s (7 bands, 157 irreducible k-points) to 54 s (8 bands, 2,568 irreducible k-points) on 4 vCPUs (AMD EPYC), summing to 93 s.", "Together these used 97 vCPU-minutes."]}}